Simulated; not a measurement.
{"formula": "NiGa2TeO6", "space_group": "C2/c", "property": "electric field gradients and quadrupole couplings", "method": {"name": "r²SCAN+U (U = 2.4 eV on Ni)", "program": "our DFT code", "known_error": "In our tests on 74 crystals, none a known magnet or with a U, 83 quadrupole couplings lay typically 10% from the measured ones, but small ones can be far off, and in four salts with nearly degenerate d orbitals Fe's Mössbauer splittings were mostly 1.6 to 3 times too large."}, "notes": ["The gradients are for atoms at rest. Vzz is the tensor's principal value of largest size. A coupling is the size of eQVzz/h, for the isotope's tabulated quadrupole moment Q (Stone, IAEA, INDC(NDS)-0833, 2021). A site's number counts its element's sites in the structure's order.", "Spin–orbit coupling is left out, which can move the gradients at and beside Te. In our tests it moved some heavy elements' by next to nothing, and Bi's in Bi₂Se₃ by over half.", "The gradient at Ni is less sure than the known error says. In our repeats of gradients over 0.3 × 10²¹ V/m² that passed our other checks, our DFT code's and VASP's sizes differed by over a quarter at 17 of 48 sites of Ni and 12 of 44 of Ir, against 4% of all others.", "The gradients are those of the magnetic state, whose order, uneven filling of the orbitals or slight distortion can give a site a gradient or an asymmetry that the structure's symmetry forbids. Where it makes a site's atoms differ, the largest is given. An NQR line leaves out the hyperfine field of that order, which would split it.", "The remaining notes are on the crystal's structure and ground state.", "In our tests on oxides of divalent Mn or Ni, the gap in r²SCAN with a U was mostly too narrow, by up to 1.8 eV.", "r²SCAN+U can choose the wrong magnetic order, or give one to a crystal that really has none."], "caution": "Some of these results are doubtful; see the notes after them.", "values": {"sites": {"Ni": {"Vzz_1e21_V_per_m2": 3.88, "asymmetry": 0.03, "isotope": "61Ni", "quadrupole_coupling_size_MHz": 15.2, "highest_NQR_line_MHz": 7.59}, "Ga": {"Vzz_1e21_V_per_m2": 4.48, "asymmetry": 0.72, "Vzz_axis": "at 58° to its shortest bond (to O)", "isotope": "69Ga", "quadrupole_coupling_size_MHz": 18.5, "highest_NQR_line_MHz": 10.0}, "Te": {"Vzz_1e21_V_per_m2": -32.7, "asymmetry": 0.6}, "O1": {"Vzz_1e21_V_per_m2": 7.01, "asymmetry": 0.88, "isotope": "17O", "quadrupole_coupling_size_MHz": 4.34, "highest_NQR_line_MHz": 1.17}, "O2": {"Vzz_1e21_V_per_m2": -7.68, "asymmetry": 0.62, "isotope": "17O", "quadrupole_coupling_size_MHz": 4.75, "highest_NQR_line_MHz": 1.34}, "O3": {"Vzz_1e21_V_per_m2": -8.02, "asymmetry": 0.65, "isotope": "17O", "quadrupole_coupling_size_MHz": 4.96, "highest_NQR_line_MHz": 1.39}}}, "structure": {"cell": {"a": 10.397, "b": 8.547, "c": 5.471, "beta": 102.75}, "sites": [["Ni", "4e", 0, 0.0897, 0.25], ["Ga", "8f", 0.2136, 0.4002, 0.2669], ["Te", "4e", 0, 0.7159, 0.25], ["O", "8f", 0.0991, 0.1067, 0.638], ["O", "8f", 0.1169, 0.2355, 0.1027], ["O", "8f", 0.1661, 0.4288, 0.5644]], "relaxed_in": "r²SCAN+U (U = 2.4 eV on Ni)", "starting_structure": "a calculated one from the Alexandria database"}, "ground_state": {"method": "r²SCAN+U", "program": "our DFT code", "energy_above_hull_meV_per_atom": 57, "magnetic_order": "antiferromagnetic"}, "notes_on_the_results": {"notes": ["By Löwdin's projections, Ga's p orbital along the axis of Vzz holds 0.43 electrons, and the two across it 0.43 each on average. These counts move charge from anions to cations, so they compare only between sites with like neighbours, and to about 0.03 electron. In our tests an imbalance of under 0.2 electron followed the gradient poorly.", "Where the asymmetry is near 1, Vzz's sign and axis say little."]}, "run_times": {"this_property": ["Our DFT code, r²SCAN+U single point with electric field gradients (40 atoms, 90 k-points, spin-polarised): 79 s on 16 vCPUs (AMD EPYC).", "Our DFT code, r²SCAN+U single point (40 atoms, 90 k-points, spin-polarised): 2.1 min on 16 vCPUs (Intel Xeon).", "Together these used 54 vCPU-minutes."]}}